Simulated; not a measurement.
{"formula": "C9H6BrClO", "space_group": "P2_1/c", "property": "electric field gradients and quadrupole couplings", "method": {"name": "r²SCAN+rVV10", "program": "dft", "known_error": "In our tests on 74 crystals, 83 quadrupole couplings of various elements lay typically 10% from the measured ones, and within 25% four times in five, though small ones can be far off."}, "notes": ["The gradients are for atoms at rest. Vzz is the tensor's principal value of largest size. A coupling is the size of eQVzz/h, for the isotope's tabulated quadrupole moment Q (Stone, IAEA, INDC(NDS)-0833, 2021). A site's number counts its element's sites in the structure's order.", "Our tests had no ²H. Where water or a CH₃, NH₃ or NH₄ group turns, a measured coupling is an average, and can be far smaller.", "The remaining notes are on the crystal's structure and ground state.", "In a crystal of molecules, the gap in r²SCAN+rVV10 was typically 35 to 45% narrower than by G₀W₀ in our tests."], "values": {"sites": {"C1": {"Vzz_1e21_V_per_m2": 3.66, "asymmetry": 0.39}, "C2": {"Vzz_1e21_V_per_m2": 2.85, "asymmetry": 0.1}, "C3": {"Vzz_1e21_V_per_m2": 2.98, "asymmetry": 0.6}, "C4": {"Vzz_1e21_V_per_m2": 3.76, "asymmetry": 0.03}, "C5": {"Vzz_1e21_V_per_m2": 2.23, "asymmetry": 0.4}, "C6": {"Vzz_1e21_V_per_m2": 3.22, "asymmetry": 0.11}, "C7": {"Vzz_1e21_V_per_m2": 4.02, "asymmetry": 0.39}, "C8": {"Vzz_1e21_V_per_m2": 4.54, "asymmetry": 0.18}, "C9": {"Vzz_1e21_V_per_m2": 3.4, "asymmetry": 0.14}, "H1": {"Vzz_1e21_V_per_m2": 2.68, "asymmetry": 0.03, "isotope": "2H", "quadrupole_coupling_size_MHz": 0.185, "highest_NQR_line_MHz": 0.141}, "H2": {"Vzz_1e21_V_per_m2": 2.86, "asymmetry": 0.06, "isotope": "2H", "quadrupole_coupling_size_MHz": 0.198, "highest_NQR_line_MHz": 0.151}, "H3": {"Vzz_1e21_V_per_m2": 2.81, "asymmetry": 0.04, "isotope": "2H", "quadrupole_coupling_size_MHz": 0.194, "highest_NQR_line_MHz": 0.147}, "H4": {"Vzz_1e21_V_per_m2": 2.76, "asymmetry": 0.05, "isotope": "2H", "quadrupole_coupling_size_MHz": 0.191, "highest_NQR_line_MHz": 0.145}, "H5": {"Vzz_1e21_V_per_m2": 2.85, "asymmetry": 0.04, "isotope": "2H", "quadrupole_coupling_size_MHz": 0.197, "highest_NQR_line_MHz": 0.15}, "H6": {"Vzz_1e21_V_per_m2": 2.57, "asymmetry": 0.05, "isotope": "2H", "quadrupole_coupling_size_MHz": 0.178, "highest_NQR_line_MHz": 0.135}, "O": {"Vzz_1e21_V_per_m2": -16.5, "asymmetry": 0.23, "isotope": "17O", "quadrupole_coupling_size_MHz": 10.2, "highest_NQR_line_MHz": 3.04}, "Br": {"Vzz_1e21_V_per_m2": 74.6, "asymmetry": 0.04, "isotope": "79Br", "quadrupole_coupling_size_MHz": 556, "highest_NQR_line_MHz": 278}, "Cl": {"Vzz_1e21_V_per_m2": 36.6, "asymmetry": 0.02, "Vzz_axis": "towards a neighbouring C", "isotope": "35Cl", "quadrupole_coupling_size_MHz": 72.3, "highest_NQR_line_MHz": 36.2}}}, "structure": {"cell": {"a": 7.551, "b": 8.101, "c": 15.291, "beta": 116.66}, "sites": [["C", "4e", 0.1775, 0.1589, 0.2838], ["C", "4e", 0.1858, 0.1425, 0.4552], ["C", "4e", 0.2115, 0.0779, 0.3779], ["C", "4e", 0.2178, 0.0389, 0.5333], ["C", "4e", 0.271, 0.5863, 0.8798], ["C", "4e", 0.2722, 0.6265, 0.0344], ["C", "4e", 0.2846, 0.0469, 0.2429], ["C", "4e", 0.2981, 0.621, 0.7928], ["C", "4e", 0.3002, 0.6909, 0.9576], ["H", "4e", 0.02, 0.1666, 0.2336], ["H", "4e", 0.1423, 0.23, 0.9548], ["H", "4e", 0.1983, 0.0869, 0.5947], ["H", "4e", 0.2926, 0.7041, 0.096], ["H", "4e", 0.3465, 0.6822, 0.4581], ["H", "4e", 0.4357, 0.0903, 0.2646], ["O", "4e", 0.3295, 0.7524, 0.7641], ["Br", "4e", 0.2677, 0.1102, 0.7995], ["Cl", "4e", 0.1696, 0.0341, 0.1131]], "relaxed_in": "r²SCAN+rVV10", "starting_structure": "a measured one from the Crystallography Open Database"}, "ground_state": {"method": "r²SCAN+rVV10", "program": "dft", "energy_above_hull_meV_per_atom": 219, "magnetic_order": "none"}, "notes_on_the_results": {"notes": ["Among the atoms of Cl, Vzz lies along 2 different directions.", "By Löwdin's projections, Cl's p orbital along the axis of Vzz holds 1.27 electrons, and the two across it 1.96 each on average. These counts move charge from anions to cations, so they compare only between sites with like neighbours, and to about 0.03 electron. In our tests such counts followed large changes of a gradient, but not always those of about 10%.", "The remaining notes are on the crystal's structure and ground state.", "Its volume ends 7% smaller than in the measured structure from which it began. The calculation leaves out thermal and zero-point expansion."]}, "run_times": {"this_property": ["r²SCAN+rVV10 single point with electric field gradients (72 atoms, 48 k-points): 29 s on 16 vCPUs (Intel Xeon).", "r²SCAN+rVV10 single point (72 atoms, 48 k-points): 53 s on 16 vCPUs (Intel Xeon).", "Together these used 22 vCPU-minutes."]}}